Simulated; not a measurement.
{"formula": "CdZnSe2", "space_group": "P3m1", "property": "Seebeck coefficient against doping and temperature", "of": {"carriers": "electrons"}, "method": {"name": "Boltzmann equation at a constant relaxation time, on r²SCAN's bands with spin–orbit coupling and without rVV10", "program": "The DFT code and BoltzTraP2 26.3.1", "known_error": "In our only tests with gaps over 1 eV in r²SCAN, on three oxides and TiCoSb, whose gaps reach 2.2 eV, it fell short of all 14 measured coefficients, typically by a third."}, "notes": ["BoltzTraP2 interpolated the bands from 117 k-points that symmetry leaves distinct, and misses further points near the edges by about 1 meV.", "Each mass is that of one parabolic band with as many electrons and the same conductivity or Seebeck coefficient.", "The values without an axis are for grains of all orientations side by side.", "While one sign of carrier conducts, the coefficient depends on how the relaxation time changes with energy, and not on its length. The second set of values has scattering in proportion to the density of states, which in doped crystals missed measurements by more, nearly always falling short, and sometimes had the wrong sign.", "The highest power factor is sought among the dopings of 10¹⁷ to 10²¹ per cm³ that give the coefficient the carriers' own sign, and leave the Fermi level within 0.5 eV of the gap.", "Doping only moves the Fermi level in the static crystal's bands, which is crude at 10²¹ per cm³. Phonon drag and polarons are left out, and whether the crystal can be so doped or so heated isn't calculated.", "The remaining notes are on the crystal's structure and ground state.", "The gap in r²SCAN+rVV10 is typically 20 to 30% too narrow, by our tests."], "caution": "Some of these results are doubtful; see the notes after them.", "values": {"net_doping_per_cm3": [1e+18, 1e+19, 1e+20, 1e+21], "seebeck_coefficient_microvolt_per_K": {"300 K": [-221, -76, null, null], "600 K": [-311, -137, -42, null], "900 K": [-368, -184, -63, null]}, "seebeck_coefficient_with_scattering_by_density_of_states_microvolt_per_K": {"300 K": [-172, -42, null, null], "600 K": [-254, -87, -10, null], "900 K": [-306, -125, -17, null]}, "seebeck_coefficient_by_axis_microvolt_per_K": {"a": {"300 K": [-221, -75, null, null], "600 K": [-311, -137, -43, null], "900 K": [-368, -184, -64, null]}, "c": {"300 K": [-222, -76, null, null], "600 K": [-312, -137, -42, null], "900 K": [-368, -184, -63, null]}}, "conductivity_over_relaxation_time_1e18_per_ohm_m_s": {"300 K": [0.23, 2.1, null, null], "600 K": [0.21, 1.9, 14, null], "900 K": [0.19, 1.8, 13, null]}, "conductivity_over_relaxation_time_by_axis_1e18_per_ohm_m_s": {"a": {"300 K": [0.23, 2.0, null, null], "600 K": [0.21, 1.9, 13, null], "900 K": [0.19, 1.8, 13, null]}, "c": {"300 K": [0.23, 2.1, null, null], "600 K": [0.22, 2.0, 14, null], "900 K": [0.2, 1.9, 14, null]}}, "undoped_seebeck_coefficient_microvolt_per_K": {"600 K": -768, "900 K": -519}, "undoped_seebeck_coefficient_with_scattering_by_density_of_states_microvolt_per_K": {"600 K": -971, "900 K": -648}, "undoped_seebeck_coefficient_by_axis_microvolt_per_K": {"a": {"600 K": -706, "900 K": -479}, "c": {"600 K": -899, "900 K": -604}}, "undoped_conductivity_over_relaxation_time_1e18_per_ohm_m_s": {"600 K": 4.5e-05, "900 K": 0.0036}, "undoped_conductivity_over_relaxation_time_by_axis_1e18_per_ohm_m_s": {"a": {"600 K": 4.5e-05, "900 K": 0.0037}, "c": {"600 K": 4.3e-05, "900 K": 0.0036}}, "undoped_carriers_of_each_sign_per_cm3": {"600 K": 190000000000000.0, "900 K": 1.7e+16}, "fermi_level_above_the_conduction_band_bottom_eV": {"300 K": [0.01, 0.13, null, null], "600 K": [-0.05, 0.11, 0.49, null], "900 K": [-0.13, 0.08, 0.48, null]}, "conductivity_mass_in_electron_masses": {"300 K": [0.12, 0.14, null, null], "600 K": [0.13, 0.14, 0.21, null], "900 K": [0.15, 0.15, 0.21, null]}, "seebeck_mass_in_electron_masses": {"300 K": [0.12, 0.12, null, null], "600 K": [0.12, 0.12, 0.15, null], "900 K": [0.13, 0.13, 0.15, null]}, "highest_power_factor_over_relaxation_time_1e10_W_per_m_K2_s": {"300 K": 1.3, "600 K": 3.7, "900 K": 6.6}, "doping_at_that_power_factor_per_cm3": {"300 K": 3e+18, "600 K": 1e+19, "900 K": 2e+19}, "seebeck_coefficient_at_that_power_factor_microvolt_per_K": {"300 K": -136, "600 K": -135, "900 K": -133}, "gap_of_these_bands_eV": 1.15}, "structure": {"cell": {"a": 4.13, "c": 6.857}, "sites": [["Cd", "1a", 0, 0, 0], ["Zn", "1b", "1/3", "2/3", 0.492], ["Se", "1a", 0, 0, 0.3836], ["Se", "1b", "1/3", "2/3", 0.8476]], "relaxed_in": "r²SCAN+rVV10", "starting_structure": "a calculated one from the Open Quantum Materials Database"}, "ground_state": {"method": "r²SCAN+rVV10", "program": "dft", "energy_above_hull_meV_per_atom": 29, "magnetic_order": "none"}, "notes_on_the_results": {"notes": ["The bands have a gap of 1.15 eV, against a gap of 1.27 eV without spin–orbit coupling.", "Within 0.3 eV of their bottom, the conduction bands have minima at Γ (one valley).", "The undoped values hang on the gap, and the coefficient above all on the assumption that electrons and holes have the same relaxation time. At 600 and 900 K they hold only for a perfect crystal, since a real one's defects can outnumber so few carriers. At 600 K the coefficient can be tens of μV/K off, since the sums count no state over 18 kT from the Fermi level. At 300 K the gap is too wide for the sums to give them.", "A null Seebeck coefficient at one doping is where the Fermi level would lie over 0.5 eV beyond the gap, which wasn't calculated.", "The remaining notes are on the crystal's structure and ground state.", "Another structure of this formula, one built by analogy in space group I-42d, lies 25 meV per atom below the crystal."]}, "run_times": {"this_property": ["r²SCAN single point, 2 runs (4 atoms): 5 s (144 k-points) and 8 s (450 k-points) on 4 vCPUs (AMD EPYC).", "r²SCAN single point with band energies, 2 runs (4 atoms, 144 k-points): 7 s (bands at 4 k-points) and 10 s (bands at 82 k-points) on 4 vCPUs (AMD EPYC).", "r²SCAN+SOC single point with band energies, 4 runs (4 atoms, 144 k-points): from 16 s (bands at 18 k-points) to 22 s (bands at 51 k-points) on 4 vCPUs (AMD EPYC), summing to 78 s.", "BoltzTraP2, band interpolation and Boltzmann transport (4 atoms, 10 bands, 117 irreducible k-points): 12 s on 4 vCPUs (AMD EPYC).", "BoltzTraP2, band interpolation and search for valleys (4 atoms, 10 bands, 117 irreducible k-points): 12 s on 4 vCPUs (AMD EPYC).", "Together these used 8.8 vCPU-minutes."]}}